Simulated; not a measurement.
{"formula": "Ca3Hf2TiAs6", "space_group": "C2/m", "property": "relaxed structure and formation energy", "method": {"name": "r²SCAN", "program": "dft", "known_error": "On compounds other than oxides and halides in our tests, it missed measured formation enthalpies by 0.06 eV per atom and volumes by 1.6% on average. Its competing phases and elements may have used any of our builds. Put on one zero, their energies agreed within 0.13 meV per atom in nine of ten, but about one magnetic run in fifty ended in another state."}, "notes": ["A learned potential took the relaxation's first steps, and DFT finished it. No distortion of lower symmetry was looked for, except any that an order of spins or orbitals brings, so the crystal may be unstable against one.", "The values with spin–orbit coupling rest on a further run, with no atom moved. All the others leave it out.", "The hull is built from a list of measured and predicted phases of these elements, in the same method. Most of those were relaxed by a learned potential and then loosely by DFT, which in a few left the potential's cell as it was.", "In our tests the cohesive energies of 22 transition metals missed by 0.4 eV per atom on average, and a compound carries its elements' errors in proportion.", "The states at the Fermi level are averaged over about 0.1 eV.", "A label such as Ca1 counts that element's sites, in the structure's order.", "Our list of phases has no other structure of this formula, so none was compared."], "values": {"formation_energy_eV_per_atom": -1.293, "energy_above_hull_meV_per_atom": 7, "cohesive_energy_eV_per_atom": 4.7, "band_gap_eV": 0.0, "states_at_fermi_level_per_eV_per_atom": 0.15, "unenhanced_sommerfeld_coefficient_mJ_per_K2_per_mol_of_atoms": 0.34, "density_g_per_cm3": 6.06, "volume_Å3_per_atom": 22.26, "magnetic_order": "none", "formation_energy_with_spin_orbit_eV_per_atom": -1.293, "band_gap_with_spin_orbit_eV": 0.0, "states_at_fermi_level_with_spin_orbit_per_eV_per_atom": 0.15, "dimensions_of_bonding": 3, "is_polar": false, "nearest_neighbours_Å": {"Ti–As": 2.66, "Hf–As": 2.72, "Ca–As": 2.92}, "neighbours": {"Ca1": "6 As (4 at 2.92 and 2 at 2.97 Å) [CaAs₆ octahedron, angles 82 to 98°]", "Ca2": "6 As (2 at 2.92, 2 at 2.93 and 2 at 2.96 Å) [CaAs₆ octahedron, angles 81 to 97°]", "Hf": "6 As at 2.72 Å [HfAs₆ octahedron, angles 86 to 93°]", "Ti": "6 As at 2.66 Å [TiAs₆ octahedron]", "As1": "1 Ti at 2.66 Å, 2 Hf at 2.72 Å and 3 Ca (2 at 2.93 and 1 at 2.97 Å)", "As2": "1 Ti at 2.66 Å, 2 Hf at 2.72 Å and 3 Ca (2 at 2.92 and 1 at 2.96 Å)"}, "shortest_distances_of_other_pairs_Å": {"Ca–Ca": 3.88, "Hf–Hf": 3.89, "Hf–Ti": 3.9}, "lowest_mixture_of_other_formulas": [{"formula": "CaHfAs2", "space_group": "R-3m", "share_of_atoms": 0.667, "formation_energy_eV_per_atom": -1.358, "structure_is_from": "Alexandria"}, {"formula": "CaTiAs2", "space_group": "R-3m", "share_of_atoms": 0.333, "formation_energy_eV_per_atom": -1.184, "structure_is_from": "Alexandria"}], "energy_above_that_mixture_meV_per_atom": 7}, "structure": {"cell": {"a": 6.758, "b": 11.71, "c": 7.118, "beta": 108.48}, "sites": [["Ca", "2a", 0, 0, 0], ["Ca", "4g", 0, 0.3317, 0], ["Hf", "4h", 0, 0.1663, 0.5], ["Ti", "2d", 0, 0.5, 0.5], ["As", "4i", 0.2474, 0, 0.721], ["As", "8j", 0.2365, 0.3367, 0.7202]], "relaxed_in": "r²SCAN", "before_relaxation": {"source": "a calculated one from the Alexandria database", "space_group": "C2/m", "cell": {"a": 6.773, "b": 11.73, "c": 7.148, "beta": 108.4}, "sites": [["Ca", "2a", 0, 0, 0], ["Ca", "4g", 0, 0.3312, 0], ["Hf", "4h", 0, 0.1662, 0.5], ["Ti", "2d", 0, 0.5, 0.5], ["As", "4i", 0.2478, 0, 0.7214], ["As", "8j", 0.2364, 0.3369, 0.7201]]}}, "notes_on_the_results": {"notes": ["Through its 6 As, each Ca shares edges with 6 Ca, 4 Hf and 2 Ti, and corners with 4 Hf and 2 Ti. Through its 6 As, Hf shares edges with 6 Ca, 3 Hf and 3 Ti, and corners with 6 Ca. Through its 6 As, Ti shares edges with 6 Ca and 6 Hf, and corners with 6 Ca.", "The formation energy is relative to fcc Ca, hcp Hf, ω-Ti (lower in r²SCAN than its usual form) and black As (not its usual form).", "No lower state came from starting with parallel or opposed spins."]}, "run_times": {"relaxation_and_ground_state": ["The learned potential PET-MAD, first guess at the structure, which DFT may not use (12 atoms): 13 s on 4 vCPUs (AMD EPYC).", "r²SCAN single point, 5 runs (12 atoms): from 20 s (32 k-points, spin-polarised) to 27 s (180 k-points, light settings) on 4 vCPUs (AMD EPYC), summing to 2.0 min.", "r²SCAN single point, 7 runs: from 14 s (12 atoms, 135 k-points, spin-polarised, light settings) to 68 s (24 atoms, 90 k-points, spin-polarised, light settings) on 16 vCPUs (AMD EPYC), summing to 3.5 min.", "r²SCAN relaxation (12 atoms, 160 k-points, 4 steps): 13 s on 16 vCPUs (AMD EPYC).", "r²SCAN single point with band energies (12 atoms, 180 k-points, bands at 272 k-points): 20 s on 16 vCPUs (AMD EPYC).", "r²SCAN single point with density of states (12 atoms, 80 k-points, 640-point k-mesh for the density of states): 16 s on 16 vCPUs (AMD EPYC).", "r²SCAN+SOC single point with density of states (12 atoms, 80 k-points, 640-point k-mesh for the density of states): 46 s on 16 vCPUs (AMD EPYC).", "Together these used 89 vCPU-minutes."]}}